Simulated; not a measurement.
{"material": "amorphous P₀.₇Hf₀.₃O₂.₃₅ on 4H-SiC", "family": "amorphous insulators on GaN and silicon carbide", "design": {"channel": "4H-SiC", "host": "P", "guest": "Hf", "share": 0.3, "nitrogen": 0}, "what": "one cell of amorphous P₀.₇Hf₀.₃O₂.₃₅", "formula": "Hf10O75P22", "method": "Quenched from the melt with the learned potential PET-MAD, which also gave the vibrations, and relaxed with its cell in r²SCAN (our DFT code). The gap with vibrations is from one snapshot, so its difference from the gap at rest is noisy. A gap is at Γ. It passes over one filled level for every 20 anions, and up to as many empty ones that are spread over fewer than ten atoms. The optical permittivity is from r²SCAN in VASP.", "check_against_measurements": {"summary": "Barriers for holes were compared with 18 photoemission values from three groups, mostly of simple oxides on GaN. A change of insulator within one group's values was 0.63 eV off, against 1.03 eV for predicting no change, but among the metal oxides alone it was hardly better than predicting no change. Barriers for electrons failed the same check (1.6 eV off, no better than no change), and oxynitrides, the interface's own dipole and the other properties are unchecked.", "properties": {"barrier for holes": {"bar": "missed, with an error in a change of 0.63 eV, where 0.5 was allowed and predicting no change gives 1.03", "least_change_taken_as_resolved": "0.65 eV"}}, "failed": {"barrier for electrons": "an error in a change of 1.63 eV, against a bar of 0.50 and 1.60 for predicting no change"}}, "known_limit": "Against 12 measured cases on GaN and SiC, ten of this method's conduction edges were within about 0.8 eV, as often high as low. MgO's was about 3 eV too low, and that of an oxide of Al and Ti 1.5 eV too high. So a change in the barrier for electrons between insulators was no better than predicting none.", "caveats": ["By our own rule, a cell is partly crystallised if its cations' strongest Bragg peak is over half a perfect crystal's. Glassy ones have 0.15 to 0.4 of it, and some lie between.", "The hybrid's gaps of these glasses can miss those of real films by about 2 eV either way. Silica's is 9.9 eV against a measured 8.9 (Afanas'ev and Stesmans, 2000), and MgO's barriers on GaN are 2.3 eV for holes and 0.1 for electrons, against a measured 1.2 and 2.8 (Supardan and colleagues, 2019)."], "quench_ps": 14.1, "partly_crystallised": false, "density_g_cm3": 3.298, "optical_permittivity_zz": 2.304, "gap_ev": {"r2scan": 5.387, "hse06": 6.632, "dielectric_dependent_pbe0": 9.099, "dielectric_dependent_pbe0_with_vibrations": 9.127}, "cations": {"Hf": {"anions_around": 5.7, "median_bond_angstrom": 2.077}, "P": {"anions_around": 4.0, "median_bond_angstrom": 1.536}}, "largest_force_left_ev_angstrom": 0.053, "structure_from_learned_potential": {"lattice_angstrom": [[12.224, 0.0, 0.0], [0.0, 12.224, 0.0], [0.0, 0.0, 12.224]], "sites_fractional": [["O", 0.0486, 0.7934, 0.3973], ["O", 0.2463, 0.0968, 0.1864], ["O", 0.4706, 0.2944, 0.8917], ["O", 0.2738, 0.5704, 0.5192], ["Hf", 0.2424, 0.2479, 0.4823], ["Hf", 0.0019, 0.9863, 0.6961], ["Hf", 0.7086, 0.8948, 0.034], ["P", 0.0251, 0.3031, 0.4527], ["P", 0.3151, 0.5851, 0.6322], ["P", 0.1857, 0.5782, 0.8341], ["O", 0.1632, 0.0597, 0.7215], ["O", 0.7753, 0.1721, 0.8258], ["O", 0.8435, 0.0873, 0.1787], ["O", 0.4461, 0.0568, 0.2223], ["O", 0.1218, 0.8653, 0.2207], ["O", 0.9527, 0.7487, 0.2213], ["O", 0.7954, 0.5258, 0.9426], ["P", 0.8437, 0.1635, 0.5359], ["O", 0.5257, 0.425, 0.5132], ["O", 0.7671, 0.8882, 0.4438], ["O", 0.2165, 0.6601, 0.2973], ["O", 0.2689, 0.0966, 0.5428], ["O", 0.8752, 0.5536, 0.2998], ["P", 0.5754, 0.0769, 0.2015], ["O", 0.2979, 0.7943, 0.4698], ["O", 0.9715, 0.3806, 0.3645], ["O", 0.9204, 0.0895, 0.6039], ["O", 0.5794, 0.1544, 0.7839], ["O", 0.3291, 0.266, 0.3487], ["O", 0.7376, 0.5657, 0.1364], ["O", 0.3519, 0.7087, 0.6556], ["O", 0.7493, 0.8593, 0.1988], ["P", 0.6654, 0.1275, 0.8767], ["P", 0.3472, 0.3559, 0.26], ["P", 0.4723, 0.2333, 0.7836], ["O", 0.84, 0.1158, 0.4189], ["O", 0.4279, 0.4603, 0.0224], ["O", 0.1605, 0.7512, 0.606], ["O", 0.7346, 0.704, 0.3723], ["P", 0.2091, 0.0149, 0.6161], ["O", 0.5973, 0.7833, 0.5125], ["P", 0.453, 0.3934, 0.6009], ["O", 0.3009, 0.5358, 0.8785], ["O", 0.8903, 0.8686, 0.663], ["O", 0.8621, 0.9637, 0.0168], ["O", 0.0898, 0.209, 0.4021], ["O", 0.213, 0.5609, 0.7087], ["P", 0.7093, 0.7788, 0.4727], ["Hf", 0.8547, 0.6717, 0.8899], ["O", 0.6141, 0.6004, 0.9731], ["O", 0.409, 0.5092, 0.6669], ["P", 0.905, 0.0654, 0.0741], ["Hf", 0.7931, 0.9938, 0.3194], ["O", 0.4551, 0.3417, 0.2036], ["O", 0.7909, 0.748, 0.0165], ["P", 0.0988, 0.7941, 0.8924], ["P", 0.9005, 0.1787, 0.8654], ["O", 0.6028, 0.0001, 0.1077], ["P", 0.8395, 0.7562, 0.6805], ["O", 0.1108, 0.9626, 0.5602], ["O", 0.8877, 0.1681, 0.9973], ["P", 0.3577, 0.0802, 0.1294], ["O", 0.9196, 0.6695, 0.7234], ["O", 0.5926, 0.1953, 0.1742], ["O", 0.3318, 0.9754, 0.0637], ["O", 0.2948, 0.9137, 0.6427], ["P", 0.3606, 0.555, 0.992], ["Hf", 0.5229, 0.2962, 0.0527], ["O", 0.9522, 0.2805, 0.8339], ["O", 0.651, 0.4087, 0.0384], ["Hf", 0.7935, 0.6988, 0.2213], ["O", 0.6754, 0.0064, 0.8978], ["O", 0.3771, 0.1726, 0.7455], ["O", 0.9505, 0.94, 0.2985], ["P", 0.7019, 0.5198, 0.0273], ["Hf", 0.1664, 0.9682, 0.1068], ["O", 0.0443, 0.5611, 0.4222], ["Hf", 0.159, 0.6809, 0.441], ["P", 0.9834, 0.5066, 0.3275], ["P", 0.5411, 0.694, 0.0301], ["O", 0.7593, 0.7595, 0.7802], ["O", 0.03, 0.0548, 0.087], ["O", 0.0037, 0.728, 0.9369], ["O", 0.0708, 0.8625, 0.7956], ["P", 0.2743, 0.7981, 0.5899], ["O", 0.9261, 0.2716, 0.5229], ["O", 0.0875, 0.5237, 0.8709], ["P", 0.0162, 0.8366, 0.2854], ["O", 0.508, 0.3299, 0.6982], ["O", 0.1161, 0.3589, 0.5199], ["O", 0.6384, 0.1949, 0.9754], ["O", 0.1909, 0.7062, 0.8535], ["Hf", 0.2182, 0.5277, 0.2115], ["O", 0.5377, 0.6835, 0.1495], ["O", 0.2675, 0.5878, 0.0678], ["O", 0.249, 0.3599, 0.1809], ["O", 0.7421, 0.1991, 0.5855], ["O", 0.3989, 0.1737, 0.0608], ["O", 0.3361, 0.4698, 0.3153], ["O", 0.5744, 0.8022, 0.9808], ["O", 0.343, 0.3375, 0.5759], ["O", 0.4266, 0.6634, 0.97], ["O", 0.0582, 0.4987, 0.2265], ["O", 0.1538, 0.8592, 0.982], ["O", 0.9518, 0.0693, 0.8304], ["O", 0.6335, 0.0438, 0.3055], ["O", 0.788, 0.7211, 0.5691]]}, "structure_after_r2scan": {"lattice_angstrom": [[12.127, -0.181, -0.355], [-0.181, 11.915, 0.027], [-0.355, 0.027, 12.787]], "sites_fractional": [["O", 0.0725, 0.8018, 0.3891], ["O", 0.2669, 0.0886, 0.1663], ["O", 0.4652, 0.3021, 0.8923], ["O", 0.2647, 0.5669, 0.5447], ["Hf", 0.2522, 0.249, 0.4865], ["Hf", 0.9816, 0.9932, 0.7008], ["Hf", 0.7191, 0.8995, 0.0246], ["P", 0.0345, 0.3027, 0.4491], ["P", 0.3125, 0.588, 0.6525], ["P", 0.1969, 0.5825, 0.8502], ["O", 0.1495, 0.0695, 0.7269], ["O", 0.7694, 0.1913, 0.8359], ["O", 0.8654, 0.1006, 0.1732], ["O", 0.467, 0.0406, 0.2039], ["O", 0.1231, 0.8454, 0.2067], ["O", 0.9461, 0.736, 0.2393], ["O", 0.7601, 0.52, 0.913], ["P", 0.8455, 0.1722, 0.5219], ["O", 0.5436, 0.4545, 0.545], ["O", 0.7937, 0.8817, 0.4132], ["O", 0.2247, 0.6365, 0.3225], ["O", 0.2537, 0.0994, 0.5575], ["O", 0.8545, 0.5354, 0.2993], ["P", 0.5942, 0.0814, 0.1904], ["O", 0.2934, 0.7996, 0.4925], ["O", 0.973, 0.3726, 0.3606], ["O", 0.8979, 0.097, 0.6078], ["O", 0.5707, 0.1597, 0.7925], ["O", 0.3302, 0.2563, 0.3566], ["O", 0.7761, 0.5769, 0.0996], ["O", 0.3442, 0.717, 0.673], ["O", 0.7637, 0.8483, 0.1769], ["P", 0.6623, 0.1374, 0.8824], ["P", 0.3306, 0.3324, 0.2567], ["P", 0.4676, 0.2432, 0.7874], ["O", 0.8606, 0.1162, 0.4142], ["O", 0.4199, 0.4516, 0.0362], ["O", 0.1488, 0.7451, 0.6091], ["O", 0.716, 0.6964, 0.3655], ["P", 0.19, 0.0201, 0.6284], ["O", 0.6176, 0.8141, 0.4998], ["P", 0.4647, 0.4097, 0.6155], ["O", 0.3205, 0.5759, 0.9027], ["O", 0.8655, 0.8739, 0.6618], ["O", 0.8753, 0.9698, 0.021], ["O", 0.0943, 0.2034, 0.4075], ["O", 0.2228, 0.556, 0.733], ["P", 0.7197, 0.7837, 0.4545], ["Hf", 0.8299, 0.6642, 0.8551], ["O", 0.5994, 0.6035, 0.9869], ["O", 0.4127, 0.5169, 0.683], ["P", 0.9216, 0.0763, 0.0735], ["Hf", 0.8183, 0.0011, 0.3064], ["O", 0.4116, 0.2943, 0.1814], ["O", 0.7707, 0.77, 0.9445], ["P", 0.0784, 0.7894, 0.8859], ["P", 0.8998, 0.1899, 0.8685], ["O", 0.6302, 0.0162, 0.0985], ["P", 0.8278, 0.7502, 0.6591], ["O", 0.0875, 0.9652, 0.5741], ["O", 0.8998, 0.1778, 0.9953], ["P", 0.373, 0.0572, 0.1138], ["O", 0.9147, 0.6736, 0.7102], ["O", 0.5979, 0.2064, 0.1724], ["O", 0.3337, 0.9438, 0.0644], ["O", 0.2759, 0.9184, 0.6585], ["P", 0.3564, 0.5544, 0.0221], ["Hf", 0.5137, 0.2913, 0.0502], ["O", 0.9548, 0.293, 0.8369], ["O", 0.6467, 0.4119, 0.0477], ["Hf", 0.7781, 0.6868, 0.2265], ["O", 0.6771, 0.0132, 0.8975], ["O", 0.3688, 0.1861, 0.7418], ["O", 0.9706, 0.9426, 0.2824], ["P", 0.7007, 0.5204, 0.0157], ["Hf", 0.1682, 0.9558, 0.1023], ["O", 0.0267, 0.566, 0.4203], ["Hf", 0.1582, 0.6745, 0.4491], ["P", 0.9701, 0.5035, 0.3265], ["P", 0.5545, 0.6918, 0.0648], ["O", 0.7319, 0.729, 0.7317], ["O", 0.0477, 0.0662, 0.0879], ["O", 0.9862, 0.7097, 0.916], ["O", 0.0511, 0.866, 0.7961], ["P", 0.2618, 0.801, 0.6038], ["O", 0.9436, 0.2736, 0.5242], ["O", 0.1139, 0.5087, 0.8918], ["P", 0.0248, 0.8301, 0.28], ["O", 0.5149, 0.3408, 0.7112], ["O", 0.1313, 0.3682, 0.5069], ["O", 0.6363, 0.2025, 0.9768], ["O", 0.1786, 0.713, 0.8505], ["Hf", 0.2087, 0.516, 0.2224], ["O", 0.6024, 0.671, 0.1731], ["O", 0.252, 0.5655, 0.0803], ["O", 0.21, 0.3413, 0.2109], ["O", 0.7392, 0.219, 0.5391], ["O", 0.4169, 0.1398, 0.0352], ["O", 0.3538, 0.4564, 0.2903], ["O", 0.567, 0.8074, 0.0215], ["O", 0.3601, 0.3452, 0.5727], ["O", 0.4255, 0.6635, 0.0559], ["O", 0.0437, 0.5064, 0.2331], ["O", 0.1284, 0.8547, 0.9799], ["O", 0.9378, 0.0765, 0.8294], ["O", 0.6575, 0.0473, 0.2904], ["O", 0.8015, 0.7192, 0.5419]]}, "run_times": ["r²SCAN and HSE06 on the channel's crystal in our DFT code (8 atoms): 8 s on 16 vCPUs (Intel Xeon).", "melt, quench and vibrations of the glass with PET-MAD, 6 runs (107 atoms): 994 to 3,502 s each on 4 vCPUs (AMD EPYC, Intel Xeon).", "r²SCAN relaxation of the glass in our DFT code, 6 runs (107 atoms): 301 to 985 s each on 16 vCPUs (AMD EPYC, Intel Xeon).", "levels of the glass in our DFT code, once with HSE06 and twice with dielectric-dependent PBE0, 6 runs (107 atoms): 343 to 1,251 s each on 16 vCPUs (AMD EPYC, Intel Xeon).", "melt and quench of the insulator on the channel with PET-MAD, 10 runs (277 atoms): 511 to 1,901 s each on 16 vCPUs (AMD EPYC, Intel Xeon).", "r²SCAN relaxation of the stack in our DFT code, 10 runs (373 atoms): 292 to 598 s each on 16 vCPUs (Intel Xeon)."]}